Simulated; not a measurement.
{"formula": "Nd(HCO2)3", "space_group": "R3m", "property": "band gap under pressure", "method": {"name": "r²SCAN, from cells of slightly less and more volume with the shape and atoms relaxed, at 0 K", "program": "our DFT code", "known_error": "In our tests of r²SCAN on nine mostly stiff crystals without moments, the gap's dE/d ln V was on average 1.0 eV from the measured one and its dE/dP 7 meV per GPa, though a soft crystal's error per GPa can be many times that; none of those tests used our PAW files with 4f in the core."}, "notes": ["With 4f held in the core, the band edges are those of the other electrons, and the real crystal may have a 4f level between them.", "The remaining notes are on the crystal's structure and ground state.", "Nd is calculated as trivalent, with its 4f electrons held in the core, so their moment and levels are left out. Its PAW file is pslibrary's, regenerated with an added f projector that was set by agreement with VASP.", "The gap in r²SCAN is usually too narrow, but the 4f levels that are left out, above all Pr's and Tb's, can really lie inside a wide gap, and make the real one narrower still."], "structure": {"cell": {"a": 10.588, "c": 4.082}, "sites": [["Nd", "3a", 0, 0, 0], ["H", "9b", 0.1613, 0.8387, 0.4634], ["C", "9b", 0.1802, 0.8198, 0.2082], ["O", "9b", 0.1339, 0.8661, 0.983], ["O", "9b", 0.2485, 0.7515, 0.1628]], "relaxed_in": "r²SCAN", "starting_structure": "a measured one from the Crystallography Open Database"}, "values": {"gap_slope_with_pressure_meV_per_GPa": -14.3, "gap_slope_with_log_volume_eV": 1.19, "least_direct_gap_slope_with_log_volume_eV": 1.11, "hydrostatic_bulk_modulus_GPa": 83.4}, "ground_state": {"method": "r²SCAN", "program": "our DFT code", "energy_above_hull_meV_per_atom": 122, "band_gap_eV": 4.73, "magnetic_order_without_4f_moments": "none"}, "notes_on_the_results": {"notes": ["With 2% less and more volume (steps of 0.02 in ln V), and the shape and atoms relaxed, the pressure changes by +1.75 and −1.58 GPa, which is a bulk modulus of 83.4 GPa. Each 1% of volume changes a by 0.30% and c by 0.40%.", "The r²SCAN gap changes by −25 meV when squeezed and by +22 meV when stretched, so dE/d ln V is 1.19 eV and dE/dP is −14.3 meV per GPa.", "The least direct gap changes by −24 meV when squeezed and by +21 meV when stretched, so its dE/d ln V is 1.11 eV and its dE/dP is −13.4 meV per GPa."]}, "run_times": {"this_property": ["Our DFT code, r²SCAN relaxation in a fixed cell, 5 runs (13 atoms, 320 k-points): from 10 s (3 steps) to 15 s (5 steps) on 16 vCPUs (AMD EPYC), summing to 60 s.", "Our DFT code, r²SCAN single point with band energies, 3 runs (13 atoms, 112 k-points): from 12 s (bands at 45 k-points) to 13 s (bands at 44 k-points) on 4 vCPUs (AMD EPYC), summing to 38 s.", "Together these used 19 vCPU-minutes."]}}